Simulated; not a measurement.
{"formula": "VSb3(PO4)4", "space_group": "Pm", "property": "refractive index and optical absorption", "method": {"name": "r²SCAN+U by independent particles, moved to HSE06's gap, without excitons, local fields, phonons or spin–orbit coupling", "program": "dft", "known_error": "We have no test on magnets, and in our tests on 54 other crystals with direct gaps over 1.2 eV, it missed the refractive index measured below the gap by 3% on average."}, "notes": ["In a magnet one shift for all transitions is crude, and those within an ion's own shell, which colour many such crystals, are missing. If p, d or f levels of Sb form a band edge, spin–orbit coupling mixes them, which can brighten a weak or forbidden transition, though not one that parity forbids, and can shrink the spread between polarisations.", "The onsets share the error of HSE06's gap. In our tests on seven magnetic oxides of Ti or V, HSE06's gap was 0.9 to 2.2 eV wider than the measured one.", "Coordinates of k are in the reciprocal axes of the conventional cell.", "The remaining notes are on the crystal's structure and ground state.", "In our tests on oxides, the gap in r²SCAN with a U missed measured ones by 0.5 eV on average, and was about as often too wide as too narrow.", "r²SCAN+U can choose the wrong magnetic order, or give one to a crystal that really has none."], "caution": "Some of these results are doubtful; see the notes after them.", "values": {"refractive_index_at_long_wavelengths": 1.87, "electronic_permittivity": 3.5, "refractive_index_at_589_nm": 1.92, "refractive_index_at_589_nm_by_polarisation": {"at 33° from a": 1.85, "at 40° from c": 1.93, "along b": 1.96}, "birefringence_at_long_wavelengths": 0.09, "birefringence_at_589_nm": 0.105, "abbe_number": null, "onset_of_direct_absorption_at_1_per_μm_eV": 3.83, "onset_above_band_gap_eV": 1.23, "onset_of_direct_absorption_at_10_per_μm_eV": 4.67, "direct_absorption_at_589_nm_per_μm": 0, "efficiency_of_an_ideal_solar_cell_0.5_μm_thick_by_direct_absorption_percent": 2.3}, "structure": {"cell": {"a": 4.961, "b": 6.55, "c": 9.985, "beta": 97.23}, "sites": [["V", "1a", 0.1024, 0, -0.009], ["Sb", "1a", 0.1972, 0, 0.4343], ["Sb", "1b", 0.6884, 0.5, 0.0966], ["Sb", "1b", 0.7885, 0.5, 0.5818], ["P", "1a", 0.711, 0, 0.1677], ["P", "1a", 0.7932, 0, 0.6722], ["P", "1b", 0.1305, 0.5, 0.8889], ["P", "1b", 0.1887, 0.5, 0.3622], ["O", "1a", 0.067, 0, 0.6106], ["O", "1a", 0.4039, 0, 0.1451], ["O", "1a", 0.8074, 0, 0.3192], ["O", "1a", 0.8794, 0, 0.8243], ["O", "1b", 0.1205, 0.5, 0.7338], ["O", "1b", 0.0698, 0.5, 0.2139], ["O", "1b", 0.494, 0.5, 0.3702], ["O", "1b", 0.8269, 0.5, 0.9183], ["O", "2c", 0.0762, 0.3197, 0.4422], ["O", "2c", 0.2699, 0.3046, 0.9494], ["O", "2c", 0.6273, 0.1888, 0.6245], ["O", "2c", 0.841, 0.1775, 0.0939]], "relaxed_in": "r²SCAN+U (U = 1 eV on V)", "starting_structure": "a calculated one from the Materials Project"}, "ground_state": {"method": "r²SCAN+U", "program": "dft", "energy_above_hull_meV_per_atom": 88, "magnetic_order": "ferromagnetic", "kind_of_order_is_decided_in_this_method": false}, "notes_on_the_results": {"notes": ["Every transition is moved up by 1.20 eV, which makes the least direct gap 2.67 eV, as in HSE06. The band gap in HSE06 is 2.60 eV, and without phonons nothing is absorbed between the two.", "The transition across r²SCAN+U's least direct gap, at a point near k = (0.39, 0.5, 0.39), is weak: its Kane energy 2|p|²/m is 0.02 eV, as a mean over polarisations. The first transition at that point whose mean Kane energy is 1 eV or more lies 1.91 eV higher.", "Direct absorption that is under 1 per μm, but can still matter in a thick piece, begins at the least direct gap of 2.67 eV.", "Some polarisation reaches 1 per μm at 2.69 eV, but from 2.80 to 3.80 eV none does, and only at 3.95 eV do they all. The first polarisation lies along b and the last at 11° from a, 90° apart. In between, the strongest absorption falls back to 0.00 per μm, at 3.72 eV.", "Up to 10 eV, the mean ε₂, smoothed by 0.1 eV, has peaks of 1.7 at 4.9 eV and 3.8 at 7.8 eV.", "The mean index rises by 0.0382 from 656 to 486 nm, for an Abbe number of 24.0, which doesn't count, since the crystal absorbs at or near those wavelengths.", "Sunlight (AM1.5G) offers 5.1 mA/cm² above the band gap of 2.60 eV, of which a film 500 nm thick on a mirror, with no reflection at its front, absorbs 1.1 by direct transitions. With only the radiative loss of a perfect absorber with that gap, a film's efficiency would be 2.3%.", "A weaker band lies below the main absorption, and the onset at 1 per μm may be either's.", "The remaining notes are on the crystal's structure and ground state.", "The crystal's relaxation moved far from the starting structure.", "The magnetic order is undecided, since the lowest states are too close to rank with confidence."]}, "run_times": {"this_property": ["HSE06 single point with band energies (24 atoms, 30 k-points, bands at 9 k-points, spin-polarised): 70 s on 16 vCPUs (AMD EPYC).", "r²SCAN+U single point with independent-particle optics (24 atoms, 140 k-points, 70-point k-mesh for the optics, 163 bands, k·p interpolation between the k-points, spin-polarised): 85 s on 16 vCPUs (AMD EPYC).", "r²SCAN+U single point with independent-particle optics (24 atoms, 140 k-points, 1 k-point for the optics, 36 empty bands, spin-polarised): 82 s on 16 vCPUs (AMD EPYC).", "Together these used 63 vCPU-minutes."]}}